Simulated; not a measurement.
{"material": "InSe on BiITe", "family": "stacked monolayers of unlike semiconductors", "design": {"first": "BiITe", "second": "InSe"}, "what": "The band offsets of one monolayer on another. The barrier for an electron is the second sheet's conduction edge less the first's, and for a hole the first's valence edge less the second's. Where a sheet's two faces are of different elements, the one named last faces the other sheet. A polar sheet's free structure may be given either way up. No sheet's stability was tested. Structures are Cartesian, in Å.", "method": "The programs are VASP 6.6.1 (our patched build r9) and our DFT code, both without spin polarisation. Each free sheet is relaxed in r²SCAN+rVV10 in VASP, within its structure type, after a rough relaxation in PBEsol. Its band edges against the vacuum are from HSE06 in VASP, plus a shift by spin–orbit coupling. Its r²SCAN edges, which are given for comparison, are also VASP's, without the coupling. For BiITe, the spin–orbit shift is the difference between HSE06's bands with and without the coupling, in our DFT code. That sheet's bands are then interpolated onto a finer k-mesh, with the help of r²SCAN's bands with the coupling, also from our DFT code. The rise in the vacuum level across BiITe is from HSE06 in VASP, plus what the coupling adds to it in our DFT code's HSE06. For InSe, the spin–orbit shift is from r²SCAN in VASP. A slightly strained common cell gives the spacing, the binding and the dipole that joining makes, which is added to the offsets. The stack is relaxed in r²SCAN+rVV10 in VASP, with no dipole correction, and then in our DFT code, with a dipole correction, to forces of 0.03 eV/Å. Its binding and dipole are from single points in r²SCAN+rVV10 in our DFT code, with a dipole correction and without spin–orbit coupling. The common cell stands for a twisted or incommensurate stack, on which the spacing and binding depend. The sheets' mixing of states and screening of each other are left out, as are excitons, and an alloy is one ordered cell. The check against measurements used only VASP, with spin–orbit shifts from r²SCAN, so the steps in our DFT code are untested against measurement.", "check_against_measurements": {"summary": "No barrier for electrons was scored against a measurement in this family. Five between dichalcogenides of Mo, W or Pt were missed by 0.07 eV on average (Baranowski 2017, Li 2021, Catanzaro 2023, Zhao 2024, Zhang 2025). The one that was found for another sheet, from MoS₂ into BN, is converted from two measurements for holes that disagree (Xing 2020, Huberich 2026), and the calculation is 1.3 eV under their mean. The barrier for holes failed its check, mostly through doubtful measurements that it missed by up to 2.8 eV, as from WSe₂ into SnS₂ (Zribi 2019). It was 0.4 to 0.5 eV too small into BN from three dichalcogenides (Ulstrup 2019, Sushko 2020, Magorrian 2022), and 0.4 too large from MoSe₂ into PbI₂ (Xiao 2020). From WS₂ into GaS it is 0.97 eV, against 0.58 for stoichiometric GaS and 0.92 for a sulphur-poor film (Lu 2021). The least change below is a guess from those misses. No binding energy was checked.", "properties": {"barrier for electrons": {"bar": "unchecked", "least_change_taken_as_resolved": "0.6 eV"}}, "failed": {"barrier for holes": "an error in a change of 1.12 eV, against a bar of 0.35 and 1.07 for predicting no change, mostly through three doubtful measurements among nine"}}, "first": {"name": "BiITe", "formula": "BiTeI", "structure_type": "octahedra, like CdI₂", "edges_against_the_facing_vacuum_eV": {"r2SCAN": {"valence": -5.803, "conduction": -3.918}, "HSE06": {"valence": -5.993, "conduction": -3.869}, "HSE06_with_spin_orbit_shift": {"valence": -5.725, "conduction": -4.751}}, "edges_in_this_cell's_zone": ["0.24 Å⁻¹ from Γ", "0.07 Å⁻¹ from Γ"], "gap_eV": 0.974, "least_direct_gap_eV": 1.144, "vacuum_rise_from_far_to_facing_side_eV": -0.572, "before_relaxing": {"symbols": ["I", "Bi", "Te"], "cell": [[4.3043, 0.0, 0.0], [-2.15215, 3.727633, 0.0], [0.0, 0.0, 17.378938]], "positions": [[0.0, 2.485089, 7.0], [0.0, 0.0, 8.698362], [2.15215, 1.242544, 10.378938]]}, "relaxed": {"symbols": ["I", "Bi", "Te"], "cell": [[4.355657, 0.0, 0.0], [-2.177829, 3.77211, 0.0], [0.0, 0.0, 17.788384]], "positions": [[-0.0, 2.51474, 7.0], [-0.0, 0.0, 9.077752], [2.177829, 1.25737, 10.788384]]}}, "second": {"name": "InSe", "formula": "InSe", "structure_type": "like GaSe, with pairs of bonded cations", "edges_against_the_facing_vacuum_eV": {"r2SCAN": {"valence": -6.247, "conduction": -4.191}, "HSE06": {"valence": -6.51, "conduction": -4.098}, "HSE06_with_spin_orbit_shift": {"valence": -6.481, "conduction": -4.092}}, "edges_in_this_cell's_zone": ["0.26 Å⁻¹ from Γ", "Γ"], "gap_eV": 2.388, "least_direct_gap_eV": 2.426, "vacuum_rise_from_far_to_facing_side_eV": 0.0, "before_relaxing": {"symbols": ["Se", "In", "In", "Se"], "cell": [[4.0348, 0.0, 0.0], [-2.0174, 3.494239, 0.0], [0.0, 0.0, 19.238218]], "positions": [[0.0, 2.329493, 7.0], [0.0, 0.0, 8.199109], [0.0, 0.0, 11.039109], [0.0, 2.329493, 12.238218]]}, "relaxed": {"symbols": ["Se", "In", "In", "Se"], "cell": [[4.011502, 0.0, 0.0], [-2.005751, 3.474063, 0.0], [0.0, 0.0, 19.338105]], "positions": [[-0.0, 2.316042, 7.0], [-0.0, 0.0, 8.276036], [-0.0, 0.0, 11.062069], [-0.0, 2.316042, 12.338105]]}}, "alignment": "type I, with both carriers lowest in BiITe", "barriers_from_first_into_second_eV": {"electron": 0.688, "hole": 0.726}, "stack": {"principal_strains": [[0.0224, 0.0224], [-0.021, -0.021]], "spacing_A": 3.53, "rigid_binding_meV_per_A2": 11.62, "rise_of_second_sheet_by_the_dipole_eV": 0.03, "before_relaxing": {"symbols": ["I", "Bi", "Te", "I", "Bi", "Te", "I", "Bi", "Te", "I", "Bi", "Te", "I", "Bi", "Te", "I", "Bi", "Te", "I", "Bi", "Te", "Se", "In", "In", "Se", "Se", "In", "In", "Se", "Se", "In", "In", "Se", "Se", "In", "In", "Se", "Se", "In", "In", "Se", "Se", "In", "In", "Se", "Se", "In", "In", "Se", "Se", "In", "In", "Se", "Se", "In", "In", "Se"], "cell": [[11.782012, 0.0, 0.0], [-5.891006, 10.203521, 0.0], [0.0, 0.0, 26.555489]], "positions": [[5.049434, 0.971764, 7.0], [7.574151, 1.457646, 9.077752], [5.891006, 3.401174, 10.788384], [4.207862, 5.344702, 7.0], [6.732578, 5.830584, 9.077752], [5.049434, 7.774112, 10.788384], [0.841572, 2.42941, 7.0], [3.366289, 2.915292, 9.077752], [1.683145, 4.85882, 10.788384], [3.366289, 9.71764, 7.0], [0.0, 0.0, 9.077752], [10.098867, 1.943529, 10.788384], [0.0, 6.802348, 7.0], [2.524717, 7.288229, 9.077752], [0.841572, 9.231758, 10.788384], [8.415723, 3.887056, 7.0], [-0.841572, 4.372938, 9.077752], [-2.524717, 6.316466, 10.788384], [-4.207861, 8.259994, 7.0], [-1.683144, 8.745875, 9.077752], [2.524717, 0.485883, 10.788384], [-1.653668, 5.838623, 19.555489], [-3.617337, 6.972347, 18.279453], [-3.617337, 6.972347, 15.49342], [-1.653668, 5.838623, 14.217384], [2.273669, 5.838623, 19.555489], [0.31, 6.972347, 18.279453], [0.31, 6.972347, 15.49342], [2.273669, 5.838623, 14.217384], [6.201006, 5.838623, 19.555489], [4.237338, 6.972347, 18.279453], [4.237338, 6.972347, 15.49342], [6.201006, 5.838623, 14.217384], [0.31, 2.437449, 19.555489], [-1.653669, 3.571174, 18.279453], [-1.653669, 3.571174, 15.49342], [0.31, 2.437449, 14.217384], [4.237337, 2.437449, 19.555489], [2.273669, 3.571174, 18.279453], [2.273669, 3.571174, 15.49342], [4.237337, 2.437449, 14.217384], [8.164675, 2.437449, 19.555489], [6.201006, 3.571174, 18.279453], [6.201006, 3.571174, 15.49342], [8.164675, 2.437449, 14.217384], [-3.617337, 9.239797, 19.555489], [0.31, 0.17, 18.279453], [0.31, 0.17, 15.49342], [-3.617337, 9.239797, 14.217384], [0.31, 9.239797, 19.555489], [4.237337, 0.17, 18.279453], [4.237337, 0.17, 15.49342], [0.31, 9.239797, 14.217384], [4.237338, 9.239797, 19.555489], [8.164675, 0.17, 18.279453], [8.164675, 0.17, 15.49342], [4.237338, 9.239797, 14.217384]]}, "relaxed": {"symbols": ["I", "Bi", "Te", "I", "Bi", "Te", "I", "Bi", "Te", "I", "Bi", "Te", "I", "Bi", "Te", "I", "Bi", "Te", "I", "Bi", "Te", "Se", "In", "In", "Se", "Se", "In", "In", "Se", "Se", "In", "In", "Se", "Se", "In", "In", "Se", "Se", "In", "In", "Se", "Se", "In", "In", "Se", "Se", "In", "In", "Se", "Se", "In", "In", "Se", "Se", "In", "In", "Se"], "cell": [[11.782012, 0.0, 0.0], [-5.891006, 10.203521, 0.0], [0.0, 0.0, 26.718844]], "positions": [[5.056139, 0.972347, 7.042303], [7.585296, 1.459666, 9.071357], [5.900697, 3.405015, 10.739689], [4.201672, 5.333676, 7.020436], [6.724832, 5.825798, 9.057241], [5.052965, 7.742628, 10.745818], [0.828645, 2.416735, 7.069979], [3.371111, 2.912259, 9.074167], [1.671361, 4.838986, 10.728557], [3.389183, 9.708672, 7.062018], [0.003101, -0.003287, 9.10876], [10.0893, 1.937677, 10.763643], [-0.009277, 6.792206, 7.055989], [2.534129, 7.267909, 9.061975], [0.861973, 9.22226, 10.703346], [8.420025, 3.877785, 7.032408], [-0.856846, 4.362022, 9.081638], [-2.55479, 6.328636, 10.719139], [-4.210607, 8.280419, 7.052728], [-1.686301, 8.754608, 9.066317], [2.542505, 0.505128, 10.751385], [-1.657491, 5.822101, 19.697146], [-3.614589, 6.961542, 18.371123], [-3.612549, 6.948752, 15.589926], [-1.617736, 5.831098, 14.300268], [2.298285, 5.838961, 19.69464], [0.315655, 6.973426, 18.414483], [0.322136, 6.971372, 15.645928], [2.284312, 5.874763, 14.290965], [6.20075, 5.831956, 19.684884], [4.251104, 6.985369, 18.364277], [4.265956, 6.997735, 15.580826], [6.208278, 5.841254, 14.236641], [0.31744, 2.436736, 19.678299], [-1.651831, 3.560759, 18.360927], [-1.647585, 3.545472, 15.57657], [0.324573, 2.443161, 14.233251], [4.235744, 2.450612, 19.686741], [2.275729, 3.579432, 18.357493], [2.275318, 3.582916, 15.572197], [4.222573, 2.428116, 14.244413], [8.156043, 2.451026, 19.684389], [6.194491, 3.57335, 18.34761], [6.188636, 3.572491, 15.559235], [8.156065, 2.439604, 14.243195], [-3.633537, 9.231998, 19.687237], [0.309739, 0.173751, 18.349809], [0.309327, 0.176145, 15.562097], [-3.620339, 9.210939, 14.265824], [0.303431, 9.256688, 19.701173], [4.220292, 0.176719, 18.384732], [4.201018, 0.180374, 15.607664], [0.284969, 9.23788, 14.331788], [4.241209, 9.251485, 19.684926], [8.161186, 0.180088, 18.376907], [8.15939, 0.188392, 15.597581], [4.219035, 9.263948, 14.250781]]}}, "run_times": ["HSE06 bands of a free sheet in our DFT code, on 12×12 k-points (3 atoms): 35 s on 16 vCPUs (Intel Xeon).", "HSE06 bands of a free sheet with spin–orbit coupling in our DFT code, on 12×12 k-points (3 atoms): 598 s on 16 vCPUs (Intel Xeon).", "r²SCAN bands of a free sheet with spin–orbit coupling in our DFT code, on 24×24 k-points (3 atoms): 79 s on 16 vCPUs (Intel Xeon).", "relaxation in r²SCAN+rVV10, in our DFT code (57 atoms): 84 s on 8 vCPUs (AMD EPYC).", "single point in r²SCAN+rVV10, in our DFT code, 3 runs (21 to 57 atoms): 21 to 48 s each on 8 vCPUs (AMD EPYC)."]}